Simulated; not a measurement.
{"formula": "Na3Si17", "space_group": "Fd-3m", "property": "relaxed structure and ground state", "method": {"name": "revPBE", "program": "dft", "in_general": "The crystal is relaxed with density functional theory in a plane-wave PAW code, using revPBE, a GGA functional, with spin. DFT starts from a learned potential's guess (PET-MAD or PET-OMat) where that lies near the starting structure, and from the starting structure too where the guess goes far. A few collinear magnetic orders are tried wherever a moment survives, and the relaxation keeps the starting symmetry unless such an order lowers it. All this is at 0 K, for perfectly ordered crystals, without zero-point energy, spin–orbit coupling, a Hubbard U or long-range dispersion forces."}, "values": {"volume_Å3_per_atom": 20.48, "density_g_per_cm3": 2.21, "formation_energy_eV_per_atom": 0.001, "band_gap_eV": 0.0, "magnetic_order": "none"}, "structure": {"origin_choice": 2, "cell": {"a": 14.854}, "sites": [["Na", "8a", 0.125, 0.125, 0.125], ["Na", "16d", 0.5, 0.5, 0.5], ["Si", "8b", 0.375, 0.375, 0.375], ["Si", "32e", 0.282, 0.282, 0.282], ["Si", "96g", 0.0674, 0.0674, 0.8712]], "relaxed_in": "revPBE", "starting_structure": "a measured one from the Crystallography Open Database", "before_relaxation": {"space_group": "Fd-3m", "origin_choice": 2, "cell": {"a": 14.716}, "sites": [["Na", "8a", 0.125, 0.125, 0.125], ["Na", "16d", 0.5, 0.5, 0.5], ["Si", "8b", 0.375, 0.375, 0.375], ["Si", "32e", 0.282, 0.282, 0.282], ["Si", "96g", 0.0674, 0.0674, 0.8712]]}}, "measured": ["Measured at an unlisted temperature: a = 14.716 Å (Stefanoski et al., Crystal Growth & Design, 2013; COD 4507227). The relaxed volume is 2.8% larger. In the measured cell, the relaxed fractional coordinates put every atom within 0.01 Å of its measured place."], "notes_on_the_results": {"notes": ["Relaxed Na₃Si₁₇: space group Fd-3m, 40 atoms in the primitive cell, 20.48 Å³ per atom, 2.21 g/cm³", "Neighbours: Na1 has 28 Si (12 at 3.96 and 16 at 4.04 Å). Na2 has 20 Si (2 at 3.22, 6 at 3.31 and 12 at 3.41 Å). Si1 has 4 Si at 2.39 Å and 4 Na at 3.22 Å. Si2 has 4 Si at 2.39 Å and 3 Na at 3.31 Å. Si3 has 4 Si (2 at 2.38, 1 at 2.39 and 1 at 2.42 Å) and 2 Na at 3.41 Å [2 more Na at 3.96 to 4.04 Å].", "Formation energy: 0.001 eV per atom, from bcc Na (space group Im-3m) and Si (space group Fd-3m).", "Magnetism: no moments survive from a start with parallel spins.", "Band gap (revPBE): none, so it is a metal. Its Fermi level lies about 0.8 eV above a gap of about 0.8 eV, with 6 electrons between them for every 40 atoms. The density of states at the Fermi level, averaged over about 0.1 eV, is 0.30 per eV per atom."]}, "run_times": {"this_calculation": ["The learned potential PET-MAD, first guess at the structure, which DFT may not use (40 atoms): 10 s on 4 vCPUs (Intel Xeon).", "revPBE single point, 2 runs (40 atoms): 17 s (4×4×4 k-mesh, light settings) and 19 s (16 k-points, spin-polarised) on 4 vCPUs.", "revPBE single point (40 atoms, 4×4×4 k-mesh, spin-polarised, light settings): 11 s on 16 vCPUs (AMD EPYC).", "revPBE relaxation, 2 runs (40 atoms): 11 s (4×4×4 k-mesh, 5 steps) and 12 s (5×5×5 k-mesh, 4 steps) on 16 vCPUs.", "revPBE single point with band energies (40 atoms, 4×4×4 k-mesh, bands at 32 k-points): 13 s on 16 vCPUs (AMD EPYC).", "Together these used 16 vCPU-minutes."]}}